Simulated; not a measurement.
{"formula": "Ag2Al2SeS3", "space_group": "C2", "property": "point defect", "of": {"defect": "S vacancy", "site": ["S", "4c", 0.2508, 0.267, 0.7026]}, "method": {"name": "r²SCAN supercell at one k-point, searched from several starting structures in PBEsol, corrected for its size, and set against HSE06's band edges", "program": "VASP 6.6.1, with our DFT code for the band edges and the permittivity, and pydefect 0.10.1 for the correction", "known_error": "Seven anion vacancies' levels were 0.6 eV from measured ones on average; formation energies were 0.5 eV off for Schottky and Frenkel pairs, nearly all in halides, and a like calculation of neutral oxygen vacancies was 0.8 eV off."}, "notes": ["The remaining notes are on the crystal's structure and ground state.", "r²SCAN puts Cu's and Ag's filled d levels too high, so such a compound's gap is typically 0.6 to 1.1 eV too narrow, and can close."], "caution": "Some of these results are doubtful; see the notes after them.", "structure": {"cell": {"a": 11.923, "b": 5.751, "c": 5.847, "beta": 118.53}, "sites": [["Ag", "4c", 0.1339, 0, 0.871], ["Al", "4c", 0.127, 0.5177, 0.3822], ["Se", "2a", 0, 0.2957, 0], ["S", "2b", 0, 0.7198, 0.5], ["S", "4c", 0.2508, 0.267, 0.7026]], "relaxed_in": "r²SCAN", "starting_structure": "a calculated one from the Open Quantum Materials Database"}, "values": {"host_band_gap_eV": 2.91, "stable_charges": [2, 0, -1], "transition_levels": [{"charges": "+2/0", "above_valence_band_eV": 0.9, "below_conduction_band_eV": 2.02}, {"charges": "0/-1", "above_valence_band_eV": 2.5, "below_conduction_band_eV": 0.41}], "formation_energy_with_fermi_level_at_valence_band_top_eV": {"+2": 0.17, "0": 1.96, "-1": 4.46, "-2": 7.52}, "formation_energy_with_fermi_level_in_mid_gap_eV": 1.96, "growth_for_these_energies": {"favours_the_defect": "most", "chemical_potentials_from_elements_at_0_K_eV": {"S": -1.08}, "in_equilibrium_with": ["elemental Ag", "solid AgAlSe₂ from the Materials Project", "solid Al₂S₃ from the Materials Project"]}, "opposite_growth": {"chemical_potentials_from_elements_at_0_K_eV": {"S": -0.34}, "in_equilibrium_with": ["elemental Se", "solid AgAlS₂ from the Materials Project"], "adds_to_formation_energy_eV": 0.74}, "unpaired_electrons": {"+2": 0, "0": 0, "-1": 1}, "capture_of_a_carrier": {"charge_before": -1, "captures": "hole", "zero_phonon_line_eV": 2.5, "relaxation_energy_eV": 0.35, "mean_phonon_energy_meV": 28, "huang_rhys_factor": 12.7, "classical_barrier_to_nonradiative_capture_eV": 3.26, "emission_peak_if_radiative_eV": 2.15, "emission_width_at_300_K_eV": 0.33}}, "ground_state": {"method": "r²SCAN", "program": "our DFT code", "energy_above_hull_meV_per_atom": 3, "magnetic_order": "none"}, "notes_on_the_results": {"notes": ["Charges from +2 to −4 were calculated, in a supercell of 48 atoms whose images lie 10.5 Å apart. There, at one mean-value k-point, away from Γ, VASP relaxed 21 defect structures with PBEsol, and then, with r²SCAN, the best at each charge that the defect held. A relaxation stops, often at its first step in the second functional, once it is predicted to gain under 4 meV more in the first or 8 meV in the second, and that gain is counted. One that runs out of steps may have up to 50 meV left. The size correction (after Kumagai and Oba) uses a static permittivity of 7.7 to 8.0 by axis. Of two sites it is on the one that is lowest at a charge of +2, by 0.11 eV in PBEsol. Its other charges were started only there, and on another site its levels may differ.", "Aligned by the mean electrostatic potential, HSE06's valence-band top lies 0.52 eV below r²SCAN's, and its conduction-band bottom 0.11 eV above r²SCAN's, whose gap is 2.29 eV with the supercell's settings. Unless it is said below, a deep level stays put while those edges move, so its depth changes by that edge's shift.", "The level (+2/0) takes more than one electron at once (negative U), and there the charge +1 lies 0.80 eV higher with its electron self-trapped (and its self-interaction taken out).", "At a charge of +2, one Al atom nearby moves 1.0 Å away from the site, and then has 2 S at 2.20 Å and 1 Se at 2.32 Å, while one other Al atom moves 0.9 Å away from the site. At a charge of 0, one Ag atom nearby moves 1.3 Å towards the site, and then has 1 Ag at 2.65 Å, 1 Se at 2.70 Å, 2 Al at 2.84 Å and 1 S at 2.94 Å, while one other Ag atom moves 1.2 Å towards the site. At a charge of −1, with one unpaired electron and 70% of the atoms' spin on two Al, two Ag, one Se and one S, one Ag atom nearby moves 1.5 Å towards the site, and then has 2 Al at 2.62 to 2.88 Å, 2 Ag at 2.66 to 3.22 Å, 1 Se at 2.73 Å and 1 S at 3.06 Å, while one other Ag atom moves 1.4 Å towards the site.", "These energies put the crystal 3 meV per atom above its competing phases of other formulas, which is within the functional's error, so it is taken as level with them, which narrows the chemical potentials' range or fixes them.", "At a charge of −1 the defect can capture a hole from the valence-band top, which frees 2.50 eV. The atoms then move, by 5.2 amu^½ Å in mass-weighted distance, and give 0.35 eV to phonons, so the emission peaks at 2.15 eV. Of that relaxation, 0.10 eV is the correction for the cell's size, mostly for the ions' polarisation beyond it. The motion and its forces are only those within the cell. By the forces that set off that motion, the phonons' mean energy is 28 meV, and so the Huang–Rhys factor is 13. That makes the band 0.23 eV wide at half its height in the cold, and 0.33 eV at 300 K. The two states' parabolas cross 3.3 eV up, which is the classical barrier to capture without light. Any error in HSE06's gap passes into these energies. Stiff modes rule the phonons' mean energy, so the Huang–Rhys factor is a lower bound. In our tests in GaN, this method's emission peaks were 0.15 to 0.9 eV too low.", "With the Fermi level at the valence-band top, the formation energy is 1.86 eV at a charge of +1 and 16.14 eV at −4. By these runs those charges are never stable, and in a larger cell the defect may not keep −4.", "Only the nearest neighbours are listed, so longer bonds may be left out. HSE06 often makes so wide a gap too narrow, by a few tenths of an eV or, in the widest, by over 2 eV, so levels may lie further from one edge or both than is given, and one just inside the true gap may be missed. The edges' error also passes into the formation energies of charged states, and of those with a shallow or localised carrier."]}, "run_times": {"this_property": ["Our DFT code, r²SCAN single point (8 atoms, 60 k-points): 9 s on 4 vCPUs (AMD EPYC).", "Our DFT code, HSE06 single point with band energies (8 atoms, 60 k-points, bands at 3 k-points): 57 s on 16 vCPUs (AMD EPYC).", "Our DFT code, r²SCAN single point with band energies (8 atoms, 5×5×5 k-mesh, bands at 4 k-points): 13 s on 4 vCPUs (AMD EPYC).", "Our DFT code, r²SCAN DFPT Γ-point phonons, permittivity and Born charges with their ground state (8 atoms, 96 k-points, further k-points of its own for the field's response): 37 s on 16 vCPUs (AMD EPYC).", "pydefect, finite-size charge corrections, 30 runs: 2 to 4 s each on 4 vCPUs, summing to 77 s.", "Its runs, timed or not, include those on the perfect crystal, and any on an element, but not those behind its hull of competing phases."]}}